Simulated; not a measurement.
{"formula": "Ba8Nb7O24", "space_group": "P3m1", "property": "magnetic ground state among collinear orders", "method": {"name": "r²SCAN", "program": "dft", "known_error": "On oxides and halides that come out as metals without a U in our tests, it told rightly whether a magnet has a net moment or is an antiferromagnet in 25 of 44, and gave moments to 32 of 38 that have no magnetic order. Its competing phases and elements may have used any of our builds. Put on one zero, their energies agreed within 0.13 meV per atom in nine of ten, but about one magnetic run in fifty ended in another state."}, "notes": ["The moments are spins alone, and a site's is that within a sphere whose radius is about 0.4 of its atom's shortest bond.", "A label such as Nb1 counts that element's sites, in the structure's order.", "The polarisation is averaged over about 0.1 eV.", "Without a U, r²SCAN can turn an insulating oxide or halide with moments into a metal.", "r²SCAN can give a metal moments that are too large, or that the real one lacks, and can choose the wrong order."], "caution": "Some of these results are doubtful; see the notes after them.", "structure": {"cell": {"a": 5.858, "c": 19.001}, "sites": [["Ba", "1a", 0, 0, 0], ["Ba", "1a", 0, 0, 0.2234], ["Ba", "1a", 0, 0, 0.6032], ["Ba", "1b", "1/3", "2/3", 0.099], ["Ba", "1b", "1/3", "2/3", 0.487], ["Ba", "1b", "1/3", "2/3", 0.7192], ["Ba", "1c", "2/3", "1/3", 0.3511], ["Ba", "1c", "2/3", "1/3", 0.8641], ["Nb", "1a", 0, 0, 0.4146], ["Nb", "1a", 0, 0, 0.7925], ["Nb", "1b", "1/3", "2/3", 0.291], ["Nb", "1b", "1/3", "2/3", 0.919], ["Nb", "1c", "2/3", "1/3", 0.1576], ["Nb", "1c", "2/3", "1/3", 0.5352], ["Nb", "1c", "2/3", "1/3", 0.6683], ["O", "3d", 0.1641, 0.8359, 0.8435], ["O", "3d", 0.1674, 0.8326, 0.3551], ["O", "3d", 0.49, 0.51, 0.968], ["O", "3d", 0.4968, 0.5032, 0.2345], ["O", "3d", 0.505, 0.495, 0.6016], ["O", "3d", 0.8296, 0.1704, 0.114], ["O", "3d", 0.8362, 0.1638, 0.4759], ["O", "3d", 0.837, 0.163, 0.7247]], "relaxed_in": "r²SCAN", "starting_structure": "a calculated one from the Materials Project"}, "values": {"magnetic_order": "ferromagnetic", "kind_of_order_is_decided_in_this_method": false, "net_moment_μB_per_formula_unit": 0.37, "magnetisation_T": 0.008, "site_moments_μB": {"Nb1": 0.1, "Nb3": 0.05, "Nb6": 0.03}, "spin_polarisation_at_fermi_level_percent": 16, "list_of_orders": [{"order": "parallel spins", "energy_meV_per_magnetic_atom": 0}, {"order": "no moments", "energy_meV_per_magnetic_atom": 1.6}]}, "ground_state": {"method": "r²SCAN", "program": "dft", "energy_above_hull_meV_per_atom": 32}, "notes_on_the_results": {"notes": ["By their coarse meshes of k-points, the list's energies can be several meV off.", "The magnetic order is undecided, since the lowest states are too close to rank with confidence. One of them has no moments, and the values are for another.", "This is the lowest state found from 17 collinear starts. The list's distances and energies, per magnetic atom, are from rougher runs with fewer k-points, on the structure relaxed from parallel spins. With the full k-points, and relaxed only where that promised a gain, the best other state lies 0.4 meV per magnetic atom higher. Most of the moment lies outside the spheres of the atoms that count as magnetic, so these energies aren't couplings between those atoms' spins. The atoms that count as magnetic here are 1/7 of the Nb.", "The ground state's Fermi level lies about 1.2 eV above a gap of about 1.9 eV, with 3 electrons between them for every 39 atoms. It isn't a half-metal: the minority spin has a gap of 0.26 eV, but the Fermi level lies 0.18 eV above it."]}}